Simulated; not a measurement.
{"formula": "Th2Ta6O19", "space_group": "P6_3/mcm", "property": "lattice thermal conductivity", "of": {"temperature_K": 300}, "method": {"name": "harmonic phonons by finite displacements in r²SCAN", "program": "Our DFT code for the forces and phonopy 4.13 for the interpolation, with our own scripts for the force constants and sums", "known_error": "In our tests of r²SCAN, 11 of 136 crystals with a measured structure had an imaginary mode, and in 7 crystals whose lowest mode was at 20i to 73i cm⁻¹, VASP's lay within 9 cm⁻¹ of it."}, "notes": ["The vibrations are calculated without spin–orbit coupling, which can shift them with such heavy atoms.", "The remaining notes are on the crystal's structure and ground state.", "In a wide-gap oxide of Ti, V, Nb, Ta, Mo or W, the gap in r²SCAN is typically 0 to 15% below the measured edge of absorption, by our tests."], "caution": "Some of these results are doubtful; see the notes after them.", "values": {"conductivity_W_per_m_K": null}, "structure": {"cell": {"a": 6.378, "c": 20.058}, "sites": [["Th", "4d", "1/3", "2/3", 0], ["Ta", "12k", 0.3479, 0, 0.1567], ["O", "6g", 0.4068, 0, 0.25], ["O", "8h", "1/3", "2/3", 0.1458], ["O", "12k", 0.2376, 0, 0.6572], ["O", "12k", 0.3787, 0, 0.0577]], "relaxed_in": "r²SCAN", "starting_structure": "a calculated one from the Materials Project"}, "ground_state": {"method": "r²SCAN", "program": "our DFT code", "energy_above_hull_meV_per_atom": 33, "magnetic_order": "none"}, "notes_on_the_results": {"notes": ["No conductivity was calculated, since the Boltzmann equation needs every phonon to be real.", "There are imaginary modes at 3 of the 4 wavevectors that were calculated. The lowest calculated mode is 59i cm⁻¹ at Γ. It has 78% of its kinetic energy on Th and 20% on O, and moves the atoms mostly along c. So the crystal would distort at 0 K, unless zero-point motion prevents it. Heat can make such a structure stable, which harmonic phonons can't show."]}, "run_times": {"this_property": ["Our DFT code, r²SCAN single point (54 atoms, 24 k-points): 34 s on 4 vCPUs (AMD EPYC).", "Our DFT code, r²SCAN single point, 72 runs: from 21 s (54 atoms, 24 k-points) to 90 s (108 atoms, 12 k-points) on 16 vCPUs (AMD EPYC), summing to 66 min.", "Our DFT code, r²SCAN DFPT permittivity and Born charges with their ground state (54 atoms, 32 k-points, further k-points of its own for the field's response): 44 s on 16 vCPUs (AMD EPYC).", "phonopy, phonon spectrum and thermal properties from given force constants (54 atoms): 37 s on 4 vCPUs (Intel Xeon).", "phonopy, phonon density of states from given force constants (54 atoms): 6 s on 4 vCPUs (Intel Xeon).", "Together these used 18 vCPU-hours."]}}